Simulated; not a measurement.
{"material": "amorphous SiO₂/largely crystalline HfO₂ with an oxide layer of 50% Al and 50% In", "family": "dipole layers between amorphous silica and largely crystalline hafnia", "design": {"dopant": "Al", "codopant": "In", "share": 50}, "added_cations_1e14_per_cm2": {"Al": 3.63, "In": 3.63}, "method": "Learned potentials made this structure. NEP89 quenched the two films, and PET-MAD relaxed them, and then, with every mass set to 25 u, melted the middle of the stack at 5000 K, held it at 3200 K for 4.5 ps, cooled it to 1400 K in 9 ps and then to 100 K, and relaxed it. r²SCAN at 500 eV (PAW, Γ point, dipole correction) then relaxed it for up to 12 steps, towards 0.12 eV/Å. Atoms tagged 0 stayed where the potentials put them, and those tagged 2 moved as one body. The undoped stacks' and crystalline oxides' values were calculated beforehand in the DFT code, with the same PAW files. A threshold shift is the vacuum step of a blank, which is the same stack with a layer of HfO₂, less this stack's.", "check_against_measurements": "This method missed its check: for six elements, differences between mean shifts were 0.32 V off, where 0.25 was allowed and predicting no change gives 0.44. That supports a large change's direction, and not its size. The other quantities are unchecked. Measured with Al alone, in other stacks: +40 mV for each 10¹⁴/cm² (Suarez-Segovia et al., IEEE Electron Device Letters), and +0.12 V for 0.56 nm of its oxide (Zheng et al., IEEE Transactions on Electron Devices, 2022). No measured shift was compared for In.", "limits": "There is no silicon channel, gate metal or fixed charge, and the layer was put at the interface by hand. The potentials have no explicit long-range electrostatics. PET-MAD's energies favour large dipoles more than r²SCAN's do, so it probably exaggerates differences between layers. The slab's free faces can set its gap. The melt's height is fixed by an assumed volume for each oxide, which the added thickness mostly repeats.", "note": "This is one small glass. Its step scatters from glass to glass by 0.6 to 1.2 V, depending on the layer, so only the mean of many is a prediction. A state's shares are as the DFT code divides it among the atoms, and another division would give other shares.", "zero_of_the_shifts": "The blank only adds HfO₂ to HfO₂, which should shift nothing, yet its vacuum step lies 0.26 ± 0.05 V from that of the stack with no layer, for an unknown cause. So the zero of these shifts is unsure by about that much, and those from the blank were mostly more negative than the measured ones.", "threshold_shift_of_all_cells_V": {"mean": 0.037, "standard_error": 0.075, "cells": 128, "mean_from_the_stack_with_no_layer": 0.302}, "r2SCAN": {"vacuum_step_hafnia_less_silica_eV": -2.088, "slab_gap_eV": 3.38, "highest_filled_state_shares": {"O": 0.93, "Si": 0.0, "Hf": 0.07, "Al": 0.0, "In": 0.0}, "lowest_empty_state_shares": {"O": 0.54, "Si": 0.04, "Hf": 0.07, "Al": 0.02, "In": 0.34}, "threshold_shift_V": 1.172, "largest_force_left_eV_per_angstrom": 0.098, "dopants": {"Al": {"effective_coordination_number": 3.91, "oxygen_bond_angstrom": 1.768, "share_of_its_oxygens_on_Si": 0.4, "share_of_its_oxygens_on_Hf": 0.87}, "In": {"effective_coordination_number": 5.01, "oxygen_bond_angstrom": 2.142, "share_of_its_oxygens_on_Si": 0.38, "share_of_its_oxygens_on_Hf": 0.62}}, "Si_O_Si_bridges": 41, "oxygens_on_one_Si": 14, "O_O_bonds": 0}, "structure_from_the_learned_potentials": {"cell_angstrom": [10.5, 10.5, 29.0], "elements": "O O O O O O O O O O Si O O Si O Si O Si Si Si O O Si O Si Si O O O O O O O O O Si Si Si Si O O O O Si Si Si Si O O O O O O Si O Si Si Si O Si Si O O O Si O O O O O O O O O Hf O O Hf O O O O Hf Hf O Hf Hf O O O O O O O Hf Hf Hf O O O Hf O O O O Hf O O O O O Hf Hf O O O O Hf O O O Hf Hf O O Hf Hf O O O Hf O Hf O O Hf Hf O Hf O Hf O O O O Al Al In O O O O Al In O O O O In O O In Al O", "tags": "11111101011001100110110011000111111010000000110010101101010001010100000021221212222211112112111112211221111222121222221121212211222221111121221111111111111111111111", "positions_angstrom": [[6.091, 6.881, 12.572], [4.573, 4.855, 13.143], [9.51, 9.948, 10.877], [1.329, 0.457, 9.984], [9.792, 5.068, 11.233], [0.696, 6.689, 13.387], [4.453, 9.65, 6.835], [1.327, 0.921, 13.484], [8.537, 1.467, 6.386], [8.192, 7.04, 10.685], [4.556, 6.324, 12.449], [7.376, 3.233, 5.073], [0.946, 4.693, 7.075], [4.751, 3.287, 13.389], [5.774, 0.336, 10.767], [6.876, 3.673, 8.997], [5.668, 2.308, 6.598], [6.165, 1.074, 12.158], [1.166, 2.064, 10.307], [7.638, 4.477, 6.114], [7.514, 4.652, 10.076], [7.0, 2.111, 9.431], [7.037, 1.801, 5.858], [3.736, 7.984, 8.894], [1.896, 2.346, 13.065], [10.409, 10.276, 9.587], [4.227, 7.091, 6.487], [0.634, 2.072, 6.667], [2.06, 8.692, 6.968], [9.801, 2.835, 16.669], [2.21, 2.48, 11.475], [4.276, 6.232, 10.83], [7.829, 1.085, 12.27], [10.171, 2.186, 10.909], [1.651, 8.71, 14.787], [10.15, 5.696, 7.099], [6.976, 7.744, 11.492], [1.544, 3.213, 7.404], [5.978, 0.838, 9.246], [6.539, 0.26, 5.482], [0.088, 8.867, 8.801], [5.784, 6.479, 8.464], [7.687, 3.846, 7.612], [4.573, 2.698, 7.724], [8.415, 2.916, 15.652], [4.9, 7.175, 9.648], [0.469, 8.68, 7.219], [9.09, 5.178, 5.974], [5.899, 8.209, 10.376], [5.279, 3.87, 8.639], [5.466, 2.841, 14.798], [10.352, 9.984, 6.443], [8.476, 7.886, 15.088], [8.666, 10.156, 12.204], [9.738, 0.863, 8.573], [2.028, 7.218, 14.132], [5.798, 6.813, 6.856], [8.834, 5.652, 10.104], [4.536, 1.378, 8.68], [9.944, 0.983, 6.973], [3.575, 8.362, 7.305], [8.884, 3.851, 14.354], [6.461, 5.6, 6.028], [3.338, 2.595, 13.737], [6.073, 9.755, 6.698], [7.527, 9.019, 12.296], [9.519, 5.755, 8.592], [6.605, 8.215, 6.546], [3.15, 3.108, 7.064], [6.627, 10.364, 8.114], [1.504, 2.949, 8.992], [10.481, 7.232, 6.702], [4.762, 1.393, 22.109], [6.585, 0.705, 20.196], [1.259, 8.114, 23.499], [1.257, 9.368, 21.916], [0.21, 5.542, 19.84], [6.508, 5.53, 22.398], [3.031, 8.208, 20.282], [1.262, 6.643, 22.111], [6.508, 4.155, 23.869], [8.256, 9.37, 21.916], [10.009, 5.532, 22.399], [4.761, 2.863, 23.5], [3.404, 7.203, 13.212], [1.308, 1.082, 19.79], [10.077, 4.518, 18.139], [9.95, 0.383, 20.351], [8.259, 6.646, 22.109], [3.968, 7.957, 16.31], [4.798, 4.615, 17.231], [1.262, 4.117, 21.919], [6.274, 5.918, 20.347], [6.55, 8.656, 19.437], [1.976, 4.126, 19.747], [1.266, 7.426, 19.864], [2.706, 9.332, 16.962], [3.011, 1.715, 23.926], [3.009, 4.156, 23.877], [4.245, 9.973, 18.153], [7.895, 2.287, 19.802], [10.004, 1.716, 23.926], [3.011, 6.967, 23.927], [8.631, 0.993, 18.344], [7.167, 6.565, 17.407], [6.346, 5.108, 18.574], [0.287, 2.836, 19.35], [6.508, 9.407, 23.874], [8.26, 1.398, 22.1], [4.759, 6.645, 22.107], [3.082, 0.352, 20.335], [10.007, 0.28, 22.4], [4.7, 1.236, 19.169], [6.508, 6.964, 23.926], [10.009, 6.966, 23.925], [4.765, 9.369, 21.914], [4.756, 4.118, 21.918], [3.009, 0.281, 22.399], [2.966, 5.685, 20.321], [2.15, 6.033, 15.306], [1.258, 1.393, 22.116], [4.894, 7.667, 20.256], [4.761, 8.114, 23.498], [9.95, 8.251, 19.784], [3.009, 9.407, 23.868], [8.259, 2.864, 23.495], [8.337, 9.783, 15.483], [10.249, 0.031, 15.883], [8.259, 4.122, 21.913], [6.514, 1.713, 23.923], [8.258, 8.115, 23.5], [10.008, 4.158, 23.87], [6.511, 0.278, 22.398], [3.054, 2.526, 19.354], [1.143, 0.419, 17.961], [5.056, 0.675, 15.334], [8.477, 9.473, 19.456], [5.113, 1.748, 17.158], [1.259, 2.866, 23.503], [1.681, 4.674, 17.852], [3.01, 5.528, 22.403], [10.004, 9.408, 23.871], [8.298, 4.181, 18.993], [8.592, 8.877, 17.445], [5.638, 2.632, 12.193], [0.64, 10.136, 14.362], [10.12, 1.121, 17.267], [5.786, 8.309, 17.39], [7.946, 1.416, 15.319], [7.301, 3.703, 16.547], [1.739, 7.697, 17.939], [0.85, 3.527, 13.514], [5.595, 3.294, 16.48], [9.528, 3.408, 12.345], [5.504, 0.356, 13.427], [3.229, 0.19, 15.613], [4.748, 6.746, 18.497], [6.104, 2.997, 19.261], [0.187, 5.202, 14.696], [6.332, 9.752, 15.983], [9.773, 5.816, 16.613], [3.179, 6.092, 17.125], [8.618, 7.186, 16.657], [9.509, 9.976, 13.58]]}, "structure_after_r2SCAN": {"cell_angstrom": [10.5, 10.5, 29.0], "elements": "O O O O O O O O O O Si O O Si O Si O Si Si Si O O Si O Si Si O O O O O O O O O Si Si Si Si O O O O Si Si Si Si O O O O O O Si O Si Si Si O Si Si O O O Si O O O O O O O O O Hf O O Hf O O O O Hf Hf O Hf Hf O O O O O O O Hf Hf Hf O O O Hf O O O O Hf O O O O O Hf Hf O O O O Hf O O O Hf Hf O O Hf Hf O O O Hf O Hf O O Hf Hf O Hf O Hf O O O O Al Al In O O O O Al In O O O O In O O In Al O", "tags": "11111101011001100110110011000111111010000000110010101101010001010100000021221212222211112112111112211221111222121222221121212211222221111121221111111111111111111111", "positions_angstrom": [[6.35, 6.92, 12.53], [4.897, 4.908, 13.163], [9.742, 9.936, 10.89], [1.476, 0.431, 9.837], [9.815, 5.047, 11.225], [1.068, 6.745, 13.363], [4.453, 9.65, 6.835], [1.734, 0.917, 13.377], [8.537, 1.467, 6.386], [8.311, 7.081, 10.603], [4.831, 6.354, 12.429], [7.376, 3.233, 5.073], [0.946, 4.693, 7.075], [5.083, 3.334, 13.355], [5.887, 0.35, 10.781], [6.876, 3.673, 8.997], [5.668, 2.308, 6.598], [6.424, 1.117, 12.104], [1.374, 2.006, 10.282], [7.638, 4.477, 6.114], [7.525, 4.662, 10.07], [7.008, 2.111, 9.413], [7.037, 1.801, 5.858], [3.736, 7.984, 8.894], [2.248, 2.355, 12.942], [10.509, 10.297, 9.54], [4.227, 7.091, 6.487], [0.634, 2.072, 6.667], [2.06, 8.692, 6.968], [10.341, 2.891, 16.613], [2.53, 2.416, 11.343], [4.443, 6.245, 10.843], [8.084, 1.11, 12.213], [10.444, 2.091, 11.016], [2.06, 8.764, 14.767], [10.15, 5.696, 7.099], [7.143, 7.819, 11.427], [1.544, 3.213, 7.404], [5.978, 0.838, 9.246], [6.539, 0.26, 5.482], [0.088, 8.867, 8.801], [5.784, 6.479, 8.464], [7.687, 3.846, 7.612], [4.573, 2.698, 7.724], [8.912, 2.954, 15.665], [4.957, 7.225, 9.645], [0.469, 8.68, 7.219], [9.09, 5.178, 5.974], [5.996, 8.253, 10.354], [5.279, 3.87, 8.639], [5.825, 2.88, 14.752], [10.352, 9.984, 6.443], [9.038, 7.946, 15.044], [8.915, 10.178, 12.204], [9.738, 0.863, 8.573], [2.4, 7.274, 14.106], [5.798, 6.813, 6.856], [8.861, 5.639, 10.092], [4.536, 1.378, 8.68], [9.944, 0.983, 6.973], [3.575, 8.362, 7.305], [9.306, 3.902, 14.368], [6.461, 5.6, 6.028], [3.661, 2.661, 13.64], [6.073, 9.755, 6.698], [7.754, 9.058, 12.263], [9.519, 5.755, 8.592], [6.605, 8.215, 6.546], [3.15, 3.108, 7.064], [6.627, 10.364, 8.114], [1.504, 2.949, 8.992], [10.481, 7.232, 6.702], [5.494, 1.386, 22.007], [7.313, 0.692, 20.114], [1.992, 8.107, 23.397], [1.989, 9.361, 21.814], [0.876, 5.563, 19.81], [7.241, 5.523, 22.296], [3.728, 8.201, 20.214], [1.994, 6.636, 22.009], [7.24, 4.148, 23.767], [8.988, 9.363, 21.814], [10.741, 5.524, 22.297], [5.494, 2.856, 23.398], [3.751, 7.297, 13.187], [1.999, 1.118, 19.687], [10.724, 4.57, 18.085], [10.67, 0.404, 20.262], [8.991, 6.639, 22.007], [4.522, 7.993, 16.194], [5.33, 4.634, 17.199], [1.995, 4.11, 21.817], [6.98, 5.912, 20.231], [7.214, 8.668, 19.344], [2.666, 4.149, 19.636], [1.934, 7.465, 19.828], [3.268, 9.363, 16.888], [3.743, 1.708, 23.824], [3.741, 4.149, 23.775], [4.863, 9.991, 18.032], [8.568, 2.323, 19.744], [10.737, 1.709, 23.824], [3.743, 6.96, 23.825], [9.292, 1.025, 18.286], [7.764, 6.587, 17.307], [6.98, 5.099, 18.452], [0.969, 2.862, 19.233], [7.241, 9.4, 23.772], [8.992, 1.391, 21.998], [5.492, 6.638, 22.005], [3.771, 0.365, 20.232], [10.739, 0.273, 22.298], [5.378, 1.237, 19.101], [7.24, 6.957, 23.824], [10.741, 6.959, 23.823], [5.498, 9.362, 21.812], [5.489, 4.111, 21.816], [3.741, 0.274, 22.297], [3.69, 5.672, 20.227], [2.582, 6.081, 15.256], [1.991, 1.386, 22.014], [5.589, 7.651, 20.157], [5.493, 8.107, 23.396], [10.626, 8.294, 19.727], [3.742, 9.4, 23.766], [8.992, 2.857, 23.393], [8.87, 9.831, 15.489], [10.771, 0.132, 15.81], [8.992, 4.115, 21.811], [7.246, 1.706, 23.821], [8.991, 8.108, 23.398], [10.74, 4.151, 23.768], [7.244, 0.271, 22.296], [3.733, 2.541, 19.272], [1.774, 0.443, 17.865], [5.562, 0.689, 15.326], [9.134, 9.502, 19.389], [5.697, 1.78, 17.123], [1.992, 2.859, 23.401], [2.308, 4.709, 17.767], [3.742, 5.521, 22.301], [10.736, 9.4, 23.769], [8.95, 4.192, 18.913], [9.231, 8.892, 17.401], [5.957, 2.691, 12.15], [1.048, 10.163, 14.268], [10.746, 1.19, 17.205], [6.36, 8.31, 17.287], [8.399, 1.472, 15.327], [7.783, 3.745, 16.544], [2.36, 7.721, 17.902], [1.193, 3.535, 13.375], [6.084, 3.324, 16.408], [9.762, 3.389, 12.344], [5.826, 0.414, 13.408], [3.728, 0.256, 15.572], [5.378, 6.772, 18.392], [6.763, 2.989, 19.216], [0.651, 5.188, 14.607], [6.878, 9.771, 15.918], [10.348, 5.839, 16.563], [3.756, 6.138, 17.007], [9.218, 7.219, 16.589], [9.841, 10.052, 13.544]]}, "run_times": ["melt and quench of 2 cells with the learned potential PET-MAD, 64 runs (164 atoms): 1,983 to 5,738 s each on 4 vCPUs (AMD EPYC, Intel Xeon).", "r²SCAN relaxation, 128 runs (164 atoms): 97 to 1,461 s each on 16 vCPUs (AMD EPYC, Intel Xeon).", "HSE06 single point, 4 runs (164 atoms): 412 to 609 s each on 16 vCPUs (AMD EPYC)."]}